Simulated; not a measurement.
{"formula": "Fe", "space_group": "Pm-3n", "property": "optical response and colour of a metal", "method": {"name": "r²SCAN", "program": "dft", "known_error": "In our tests on 21 metals, its reflectance near 633 nm missed the measured one by 4 percentage points in the median, but by 19 to 28 in copper, TiN and AuAl₂, and in an earlier test by 38 in VN."}, "notes": ["The spectrum is that of independent particles, without local fields or spin–orbit coupling. The free electrons' damping isn't calculated, but taken as 0.1 eV. The transitions between bands are smeared by 0.1 eV, and their lifetimes, which would smooth peaks and dips, are left out.", "A reflectance is a flat surface's at normal incidence, and the colour is that of its mirror reflection in daylight. They and ε are means over polarisations. The film is free-standing and has that mean ε, and the sunlight is AM1.5G. The sphere is far smaller than the wavelength, and a value for a range is a mean over photon energy. The dip is the lowest clear local minimum from 390 to 750 nm, and its place is only rough.", "These are the figures of the magnetic order that is given, and can change much with that order. The plasma energy and colour can be far off if the moments are false.", "The lowest plasmon is taken as the first energy at which ε₁ rises through zero with an ε₂ under 2, or under 5 if that zero is sharp. The strongest peak of energy loss can lie far higher. Over 8 eV ε₁ often grazes zero, so the plasmon can be many eV wide, and another zero could have counted. Its energy hasn't been tested against measurement.", "The remaining notes are on the crystal's structure and ground state.", "r²SCAN can give a metal moments that are too large, or that the real one lacks, and can choose the wrong order."], "caution": "The crystal's structure or ground state is in some doubt; see the notes after the results.", "values": {"unscreened_plasma_energy_of_free_electrons_eV": 5.55, "lowest_plasmon_eV": 9.98, "interband_onset_eV": null, "reflectance_percent": {"450 nm": 52, "550 nm": 59, "633 nm": 57, "650 nm": 56}, "permittivity_at_633_nm": {"ε1": 1.4, "ε2": 26}, "dip_in_reflectance": {"wavelength_nm": 410, "reflectance_percent": 50}, "interband_ε2": {"0.5 eV": 49, "0.75 eV": 24, "1 eV": 24, "1.25 eV": 23, "1.5 eV": 24, "2 eV": 26, "3 eV": 15, "5 eV": 5.5}, "colour_CIELAB": {"L*": 81, "a*": -3, "b*": 5, "C*": 6}, "sunlight_absorbed_by_an_opaque_piece_percent": 38, "daylight_through_a_10_nm_film_percent": 19, "absorption_of_a_small_sphere_in_water_um2_per_um3": {"400 to 700 nm": 14, "700 to 1350 nm": 5.7}, "mean_interband_ε2_from_800_to_2500_nm": 26}, "measured": ["Measured on Fe (Im-3m): plasma energy 3.94 eV (from infrared Drude fit, optical).", "Measured on Fe (Im-3m): plasma energy 4.1 eV."], "structure": {"cell": {"a": 4.58}, "sites": [["Fe", "2a", 0, 0, 0], ["Fe", "6c", 0.25, 0, 0.5]], "relaxed_in": "r²SCAN", "starting_structure": "a calculated one from the Alexandria database"}, "ground_state": {"method": "r²SCAN", "program": "dft", "energy_above_hull_meV_per_atom": 81, "magnetic_order": "ferromagnetic"}, "notes_on_the_results": {"notes": ["The mean ε₁ first rises through zero at 1.69 eV, but with an ε₂ of 22 that is too damped to count as a plasmon. The lowest zero that is sharp, or has little loss, is the plasmon at 9.98 eV.", "Up to 8 eV, the mean ε₂ of the transitions between bands has a local peak of 6.5 at 7.5 eV. It is already over 1 at 0.3 eV, the lowest energy that is looked at, so no onset is given. A clear window, in which it stays under 1 just above the plasmon, is looked for only where the plasmon lies under 5 eV.", "The absorption of a small sphere of it in water has no strong, clear peak between 0.5 and 5 eV, but rises to 94 μm² per μm³ by 5 eV. The sphere's plasmon needs ε₁ near −3.5 and a small ε₂.", "The remaining notes are on the crystal's structure and ground state.", "Another structure of this formula, a measured one (COD 9006587) in space group Im-3m, lies 81 meV per atom below the crystal."]}, "run_times": {"this_property": ["r²SCAN single point with independent-particle optics (8 atoms, 11×11×11 k-mesh, 72 empty bands, k·p interpolation between the k-points, spin-polarised): 30 min on 4 vCPUs (AMD EPYC)."]}}